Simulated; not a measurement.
{"formula": "Ca3SeS2", "space_group": "P-3m1", "property": "point defect", "of": {"defect": "interstitial Se"}, "method": {"name": "HSE06 supercell at one k-point, with the atoms held where r²SCAN left them after a search in PBEsol, and corrected for its size", "program": "VASP 6.6.1, with our DFT code for the band gap and the permittivities, and pydefect 0.10.1 for the correction"}, "notes": ["Charges from +2 to −2 were calculated, in a supercell of 54 atoms whose images lie 12.2 Å apart. There, at one mean-value k-point, away from Γ, VASP relaxed 22 defect structures with PBEsol, and then, with r²SCAN, the best at each charge that the defect held. A relaxation stops, often at its first step in the second functional, once it is predicted to gain under 4 meV more in the first or 8 meV in the second, and that gain is counted. One that runs out of steps may have up to 50 meV left. The size correction (after Kumagai and Oba) uses a static permittivity of 10.9 to 11.0 by axis.", "Each charge's spin was chosen at a k-point that splits degenerate levels, and in PBEsol unless another came close there, so a higher one may be the true one. Only its likeliest places were calculated, so a lower one may have been missed. Only the nearest neighbours are listed, so longer bonds may be left out.", "The remaining notes are on the crystal's structure and ground state.", "The gap in r²SCAN is typically 20 to 30% too narrow, by our tests."], "caution": "Some of these results are doubtful; see the notes after them.", "values": {"host_band_gap_eV": 3.11, "stable_charges": [2, 1, 0], "transition_levels": [{"charges": "+2/+1", "above_valence_band_eV": 0.32, "below_conduction_band_eV": 2.78}, {"charges": "+1/0", "above_valence_band_eV": 0.45, "below_conduction_band_eV": 2.66}]}, "structure": {"cell": {"a": 4.083, "c": 10.008}, "sites": [["Ca", "1a", 0, 0, 0], ["Ca", "2d", "1/3", "2/3", 0.3255], ["Se", "1b", 0, 0, 0.5], ["S", "2d", "1/3", "2/3", 0.8372]], "relaxed_in": "r²SCAN", "starting_structure": "a calculated one from the Open Quantum Materials Database"}, "ground_state": {"method": "r²SCAN", "program": "our DFT code", "energy_above_hull_meV_per_atom": 7, "magnetic_order": "none"}, "notes_on_the_results": {"notes": ["VASP then ran HSE06 on four of the defect's structures and on the perfect cell, with the atoms held. Those are the states that were stable in r²SCAN or might become so, and the hybrid hasn't tested any other charge. The valence-band top is the perfect cell's highest level, moved by r²SCAN's step from its k-point to the true top, and the gap of 3.1 eV is HSE06's by our DFT code.", "As the Fermi level rises through the gap, the defect's charge goes from +2 to +1, then 0. (+2/+1) lies 0.32 eV above the valence-band top and 2.78 eV below the conduction-band bottom. (+1/0) lies 0.45 eV above the valence-band top and 2.66 eV below the conduction-band bottom. No negative state was found to be stable in the gap (though the crossing (0/−2) lies only 0.24 eV inside the conduction band).", "Counting from the valence-band top, the study from r²SCAN's energies, in the same gap, has (+2/+1) at 0.29 eV; (+1/0) at 0.52 eV.", "At a charge of 0, it has 1 S at 2.21 Å and 2 Ca at 2.66 Å, and one S atom has moved 1.1 Å away from it. At a charge of +1, with one unpaired electron and 51% of the atoms' spin on one Se, it has 2 Se at 2.51 to 2.54 Å and 2 Ca at 2.65 Å. At a charge of +2, it has 3 Se at 2.51 to 2.53 Å and 2 Ca at 2.65 to 2.96 Å, and one Ca atom has moved 0.8 Å away from it.", "The charge +1 is stable by only 0.07 eV, which is within this method's error, so it may not be stable at all. HSE06 often makes so wide a gap too narrow, by a few tenths of an eV or, in the widest, by over 2 eV, so levels may lie further from one edge or both than is given, and one just inside the true gap may be missed."], "on_the_method": {"known_error": "This sort of defect wasn't checked systematically, but donors' levels deeper than 0.1 eV were 0.3 eV from measured ones on average, and anion vacancies' 0.5 eV."}}, "run_times": {"this_property": ["Our DFT code, r²SCAN single point (6 atoms, 72 k-points): 5 s on 4 vCPUs (Intel Xeon).", "Our DFT code, HSE06 single point (6 atoms, 72 k-points): 17 s on 16 vCPUs (AMD EPYC).", "Our DFT code, r²SCAN single point with band energies (6 atoms, 144 k-points, bands at 4 k-points): 5 s on 4 vCPUs (Intel Xeon).", "Our DFT code, r²SCAN DFPT Γ-point phonons, permittivity and Born charges with their ground state (6 atoms, 72 k-points, further k-points of its own for the field's response): 41 s on 4 vCPUs (Intel Xeon).", "pydefect, finite-size charge corrections, 21 runs: 2 to 3 s each on 4 vCPUs, summing to 47 s.", "Its runs, timed or not, include those on the perfect crystal, and the semilocal search for the defect's structures."]}}